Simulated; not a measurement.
{"formula": "La2ScTiO6", "space_group": "P2_1/c", "property": "dielectric response", "method": {"name": "r²SCAN+U (U = 1.4 eV on Ti) finite displacements for the vibrations and the Born charges, by forces and Berry phases, and HSE06 perturbation theory for the electronic permittivity, at 0 K, in its magnetic order", "program": "dft", "known_error": "In our tests of this method on magnetic insulators in which HSE06 gave a value, most of them with a U, the electronic permittivity was typically 5% from the measured one (12 crystals, whose mean errors reached 10%), and the static one typically 7% (15, many measured at room temperature, whose mean errors reached 21%)."}, "notes": ["Perturbation theory here doesn't take r²SCAN with spin, so the electronic permittivity is HSE06's, on the same structure.", "The indices and the reflectance, at normal incidence, hold well below the gap and above the vibrations, and the polarisability is by Clausius and Mossotti's relation. A single permittivity is a mean over directions, and the single index and the reflectance follow from the mean electronic permittivity. The principal indices are listed lowest first, and the birefringence is their spread.", "Tensors have x along a and y in the plane of a and b, and a Born tensor is that of the atom at its site's listed position, with a row for each direction of the field. An element's sites are numbered in the structure's order.", "The listed frequencies are harmonic, at Γ and transverse, with each degenerate set given once. Stability away from Γ wasn't calculated.", "The remaining notes are on the crystal's structure and ground state.", "r²SCAN+U can choose the wrong magnetic order, or give one to a crystal that really has none.", "A U can give moments to a compound with one d electron that really has none, as it does the metal SrVO₃, and VO₂, whose ions really pair."], "caution": "Some of these results are doubtful; see the notes after them.", "values": {"static_permittivity": 26.3, "electronic_permittivity": 4.64, "ionic_permittivity": 21.6, "refractive_index": 2.15, "principal_refractive_indices": [2.144, 2.155, 2.165], "birefringence": 0.02, "reflectance_below_the_gap": 0.134, "electronic_polarisability_Å3_per_formula_unit": 17.0, "static_permittivity_tensor": [[25.6, 0, 0.5], [0, 25.9, 0], [0.5, 0, 27.2]], "electronic_permittivity_tensor": [[4.65, 0, 0], [0, 4.69, 0], [0, 0, 4.6]], "born_charges_e": [{"site": "La", "mean": 4.28, "tensor": [[4.4, -0.33, -0.03], [-0.18, 4.31, 0.12], [-0.01, 0.14, 4.14]]}, {"site": "Sc", "mean": 4.18, "tensor": [[4.2, -0.12, 0.16], [-0.01, 4.15, 0.03], [0.08, 0.19, 4.18]]}, {"site": "Ti", "mean": 3.5, "tensor": [[3.68, 0.2, 0.11], [0.11, 3.18, 0.13], [-0.01, 0.23, 3.63]]}, {"site": "O1", "mean": -2.73, "tensor": [[-2.69, -0.31, -0.05], [-0.32, -2.1, 0.13], [-0.09, -0.04, -3.41]]}, {"site": "O2", "mean": -2.7, "tensor": [[-2.82, 0.59, 0.03], [0.6, -2.91, 0.2], [0.13, 0.16, -2.38]]}, {"site": "O3", "mean": -2.68, "tensor": [[-2.83, -0.38, -0.09], [-0.43, -2.97, 0.27], [-0.06, 0.2, -2.25]]}], "infrared_active_frequencies_cm-1": [89, 111, 111, 150, 166, 167, 173, 187, 221, 241, 253, 267, 292, 296, 298, 313, 317, 317, 326, 330, 351, 358, 372, 377, 417, 430, 466, 467, 481, 489, 498, 511, 521], "permittivity_that_each_adds": [0.0, 0.41, 0.16, 4.14, 3.39, 2.16, 1.31, 0.33, 0.02, 0.36, 0.12, 0.07, 0.62, 0.8, 0.43, 0.19, 0.85, 1.95, 1.77, 0.55, 0.02, 0.17, 0.58, 0.08, 0.08, 0.02, 0.13, 0.02, 0.29, 0.02, 0.33, 0.25, 0.01], "other_optical_frequencies_cm-1": [97, 101, 121, 129, 142, 149, 177, 192, 203, 267, 280, 288, 324, 327, 354, 394, 404, 424, 459, 470, 474, 615, 640, 672], "highest_polar_longitudinal_frequency_cm-1": 676}, "structure": {"cell": {"a": 5.665, "b": 5.725, "c": 9.752, "beta": 124.97}, "sites": [["La", "4e", 0.2623, 0.0487, 0.7521], ["Sc", "2a", 0, 0, 0], ["Ti", "2d", 0.5, 0, 0.5], ["O", "4e", 0.162, 0.0199, 0.2539], ["O", "4e", 0.2524, 0.7006, 0.045], ["O", "4e", 0.3456, 0.2062, 0.0509]], "relaxed_in": "r²SCAN+U (U = 1.4 eV on Ti)", "starting_structure": "a calculated one from the Alexandria database"}, "ground_state": {"method": "r²SCAN+U", "program": "dft", "energy_above_hull_meV_per_atom": 3, "magnetic_order": "ferromagnetic", "kind_of_order_is_decided_in_this_method": false}, "notes_on_the_results": {"notes": ["Of the 21.6 that the ions add to the mean permittivity, 4.14 comes from the vibration at 150 cm⁻¹ (kinetic energy 51% O, 31% La and 12% Ti), 3.39 from that at 166 cm⁻¹ (42% O, 35% La, 12% Ti and 10% Sc) and 2.16 from that at 167 cm⁻¹ (44% O, 23% La, 20% Sc and 14% Ti). The lowest vibration that adds 0.1 or more is at 111 cm⁻¹ (84% La), and adds 0.41. The polar vibrations' mean frequency, weighted by what each adds and taken over inverse squares, is 193 cm⁻¹.", "The lowest optical vibration's kinetic energy is 94% La, and the highest one's 100% O.", "Where the gap without exact exchange is narrow or closed, as it is here, HSE06's electronic permittivity can be far off.", "The structure's symmetry forbids piezoelectricity.", "For comparison, the crystal was relaxed again and calculated wholly in PBEsol, with a U of 4 eV on Ti. Its volume there is 1.3% smaller. Its gap on the k-mesh is then 2.01 eV. That gives a mean electronic permittivity of 5.31 and a static one of 26.5, with the lowest vibration at 89 cm⁻¹. That relaxation, and any run in PBEsol with phonons or Berry phases, count in this record's times, but not in its values.", "The remaining notes are on the crystal's structure and ground state.", "The magnetic order is undecided, since the lowest states are too close to rank with confidence.", "The gap depends on the order: in r²SCAN+U and on the same k-points, another state, with opposed spins and no net moment, has a gap that is 0.15 eV wider."]}, "run_times": {"this_property": ["r²SCAN+U finite-difference Γ-point phonons with their ground state (20 atoms, 96 k-points, spin-polarised): 33 min on 16 vCPUs (Intel Xeon).", "r²SCAN+U single point with Berry-phase polarisation, 31 runs (20 atoms, 245 k-points, spin-polarised): 57 s to 4.2 min each on 16 vCPUs, summing to 79 min.", "HSE06 single point (20 atoms, 36 k-points, spin-polarised): 7.6 min on 16 vCPUs (Intel Xeon).", "HSE06 DFPT permittivity and Born charges with their ground state (20 atoms, 36 k-points, further k-points of its own for the field's response, spin-polarised): 15 min on 32 vCPUs (Intel Xeon).", "PBEsol+U single point, 4 runs (20 atoms, spin-polarised): from 11 s (24 k-points, light settings) to 27 s (36 k-points) on 4 vCPUs (Intel Xeon), summing to 75 s.", "PBEsol+U single point (20 atoms, 150 k-points, spin-polarised): 18 s on 16 vCPUs (AMD EPYC).", "PBEsol+U search for the lowest filling of the orbitals, 2 runs (20 atoms, 12 k-points, spin-polarised, light settings): 10 to 80 s each on 4 vCPUs (Intel Xeon).", "PBEsol+U relaxation (20 atoms, 36 k-points, spin-polarised, 7 steps): 22 s on 16 vCPUs (AMD EPYC).", "PBEsol+U single point with band energies, 3 runs (20 atoms, 150 k-points, spin-polarised): from 15 s (bands at 15 k-points) to 22 s (bands at 97 k-points) on 16 vCPUs (AMD EPYC), summing to 57 s.", "PBEsol+U DFPT Γ-point phonons, permittivity and Born charges with their ground state (20 atoms, 60 k-points, further k-points of its own for the field's response, spin-polarised): 5.6 min on 16 vCPUs (Intel Xeon).", "Together these used 42 vCPU-hours."]}}